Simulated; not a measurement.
{"formula": "La5AsTe4", "space_group": "I4/mmm", "property": "relaxed structure and formation energy", "method": {"name": "r²SCAN+rVV10", "program": "dft"}, "notes": ["A learned potential took the relaxation's first steps, and DFT finished it. No distortion of lower symmetry was looked for, except any that an order of spins or orbitals brings, so the crystal may be unstable against one.", "The values with spin–orbit coupling rest on a further run, with no atom moved. All the others leave it out.", "The hull is built from a list of measured and predicted phases of these elements, in the same method. Most of those were relaxed by a learned potential and then loosely by DFT, which in a few left the potential's cell as it was.", "The states at the Fermi level are averaged over about 0.1 eV.", "A label such as La1 counts that element's sites, in the structure's order.", "The formation energy is relative to double hcp La, grey As and trigonal Te.", "Our list of phases has no other structure of this formula, so none was compared."], "structure": {"cell": {"a": 4.52, "c": 32.171}, "sites": [["La", "2a", 0, 0, 0], ["La", "4e", 0, 0, 0.2034], ["La", "4e", 0, 0, 0.4073], ["As", "2b", 0, 0, 0.5], ["Te", "4e", 0, 0, 0.101], ["Te", "4e", 0, 0, 0.3042]], "relaxed_in": "r²SCAN+rVV10", "before_relaxation": {"source": "a calculated one from the Alexandria database", "space_group": "I4/mmm", "cell": {"a": 4.536, "c": 32.192}, "sites": [["La", "2a", 0, 0, 0], ["La", "4e", 0, 0, 0.203], ["La", "4e", 0, 0, 0.4071], ["As", "2b", 0, 0, 0.5], ["Te", "4e", 0, 0, 0.1009], ["Te", "4e", 0, 0, 0.3038]]}}, "values": {"formation_energy_eV_per_atom": -1.848, "energy_above_hull_meV_per_atom": 22, "cohesive_energy_eV_per_atom": 5.27, "band_gap_eV": 0.0, "states_at_fermi_level_per_eV_per_atom": 0.57, "unenhanced_sommerfeld_coefficient_mJ_per_K2_per_mol_of_atoms": 1.35, "density_g_per_cm3": 6.47, "volume_Å3_per_atom": 32.86, "magnetic_order": "none", "formation_energy_with_spin_orbit_eV_per_atom": -1.843, "band_gap_with_spin_orbit_eV": 0.0, "states_at_fermi_level_with_spin_orbit_per_eV_per_atom": 0.57, "dimensions_of_bonding": 3, "is_polar": false, "nearest_neighbours_Å": {"La–As": 2.98, "La–Te": 3.21}, "neighbours": {"La1": "4 As at 3.20 Å and 2 Te at 3.25 Å [LaAs₄Te₂ octahedron]", "La2": "6 Te (4 at 3.21, 1 at 3.24 and 1 at 3.29 Å) [LaTe₆ octahedron, angles 86 to 94°]", "La3": "1 As at 2.98 Å and 5 Te (4 at 3.21 and 1 at 3.32 Å) [LaAsTe₅ octahedron, angles 85 to 95°]", "As": "6 La (2 at 2.98 and 4 at 3.20 Å)", "Te1": "6 La (4 at 3.21, 1 at 3.25 and 1 at 3.29 Å)", "Te2": "6 La (4 at 3.21, 1 at 3.24 and 1 at 3.32 Å)"}, "lowest_mixture_of_other_formulas": [{"formula": "La6AsTe5", "space_group": "C2/m", "share_of_atoms": 0.8, "formation_energy_eV_per_atom": -1.866, "structure_is_from": "Alexandria"}, {"formula": "La3AsTe2", "space_group": "C2/m", "share_of_atoms": 0.2, "formation_energy_eV_per_atom": -1.887, "structure_is_from": "Alexandria"}], "energy_above_that_mixture_meV_per_atom": 22}, "notes_on_the_results": {"notes": ["Through its 4 As and 2 Te, La1 shares edges with 12 La, and corners with 6 La (La–As/Te–La 180°). Through its 6 Te, La2 shares edges with 12 La, and corners with 6 La (La–Te–La 171 to 180°). Through its 1 As and 5 Te, La3 shares edges with 12 La, and corners with 6 La (La–As/Te–La 170 to 180°).", "The relaxed crystal is itself among the listed phases, one from Alexandria.", "No lower state came from starting with parallel or opposed spins."], "on_the_method": {"known_error": "On compounds with a large volume per atom in our tests, it missed measured formation enthalpies by 0.06 eV per atom and volumes by 1.7% on average. Its competing phases and elements may have used any of our builds. Put on one zero, their energies agreed within 0.13 meV per atom in nine of ten, but about one magnetic run in fifty ended in another state."}}, "run_times": {"relaxation_and_ground_state": ["The learned potential PET-MAD, first guess at the structure, which DFT may not use (10 atoms): 13 s on 4 vCPUs (AMD EPYC).", "r²SCAN+rVV10 single point, 8 runs (10 atoms): from 13 s (128 k-points, light settings) to 28 s (128 k-points, spin-polarised, light settings) on 4 vCPUs (AMD EPYC), summing to 2.5 min.", "r²SCAN+rVV10 single point, 3 runs (20 atoms, spin-polarised, light settings): from 14 s (64 k-points) to 30 s (100 k-points) on 16 vCPUs (AMD EPYC), summing to 65 s.", "r²SCAN+rVV10 relaxation (10 atoms, 128 k-points, 5 steps): 13 s on 16 vCPUs (AMD EPYC).", "r²SCAN+rVV10 single point with band energies (10 atoms, 144 k-points, bands at 91 k-points): 13 s on 16 vCPUs (AMD EPYC).", "r²SCAN+rVV10 single point with density of states (10 atoms, 81 k-points, 648-point k-mesh for the density of states): 12 s on 16 vCPUs (AMD EPYC).", "r²SCAN+rVV10+SOC single point with density of states (10 atoms, 81 k-points, 648-point k-mesh for the density of states): 34 s on 16 vCPUs (AMD EPYC).", "Together these used 48 vCPU-minutes."]}}